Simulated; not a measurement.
{"formula": "RbBCl3", "space_group": "Pnnm", "property": "effective masses", "method": {"name": "r²SCAN+rVV10 without spin–orbit coupling or phonons, as the bare bands' conductivity masses, averaged over each edge's carriers at 300 K", "program": "The DFT code and BoltzTraP2 26.3.1", "known_error": "We have no test on bands as narrow as its holes', whose masses depend strongly on the functional, and whose real carriers often hop as small polarons, while in our tests the electrons' masses of 12 semiconductors were 8% off HSE06's."}, "notes": ["A carrier's mass is the harmonic mean over directions.", "The distance to the next band is the least at one k-point, among the states within 0.1 eV of the edge.", "Spin–orbit coupling splits a degenerate valence top, and can make the holes' density-of-states mass lighter.", "Values are capped at 50 mₑ. A heavier mass is only rough, and the interpolation's noise can make it far too light.", "Coordinates of k are in the reciprocal axes of the conventional cell.", "The remaining notes are on the crystal's structure and ground state.", "The gap of a halide in r²SCAN+rVV10 is typically 25 to 35% too narrow, by our tests."], "values": {"electron_mass_mₑ": 0.77, "electron_masses_by_direction_mₑ": {"along a": 0.71, "along b": 0.74, "along c": 0.87}, "electron_density_of_states_mass_mₑ": 2.4, "effective_density_of_conduction_states_at_300_K_per_cm3": 9.5e+19, "conduction_bottom_at": "zone-boundary point k = (0, 0.5, 0.5)", "distance_to_the_next_conduction_band_eV": 0.0, "hole_mass_mₑ": 4.3, "hole_masses_by_direction_mₑ": {"along a": 1.8, "along c": 8.7, "along b": "over 50"}, "hole_density_of_states_mass_mₑ": 7.4, "effective_density_of_valence_states_at_300_K_per_cm3": 5e+20, "valence_top_at": "zone-boundary point k = (0.5, 0.5, 0.5)", "distance_to_the_next_valence_band_eV": 0.0}, "structure": {"cell": {"a": 7.26, "b": 9.838, "c": 6.771}, "sites": [["Rb", "4g", 0.0204, 0.2469, 0], ["B", "4g", 0.4027, 0.5479, 0], ["Cl", "4g", 0.4585, 0.7362, 0], ["Cl", "8h", 0.2443, 0.0118, 0.2743]], "relaxed_in": "r²SCAN+rVV10", "starting_structure": "a calculated one from the Alexandria database"}, "ground_state": {"method": "r²SCAN+rVV10", "program": "dft", "energy_above_hull_meV_per_atom": 16, "magnetic_order": "none"}, "notes_on_the_results": {"notes": ["Two bands meet at the conduction bottom, to within 5 meV.", "Holes, whose edge lies at the zone-boundary point k = (0.5, 0.5, 0.5): 1.75 mₑ along a, 8.71 along c and 51 along b, with a harmonic mean of 4.26. Their density-of-states mass, with all bands and valleys, is 7.37 mₑ. Two bands meet at the edge, to within 5 meV."]}, "run_times": {"this_property": ["r²SCAN+rVV10 single point with band energies, 6 runs (20 atoms, 24 k-points): from 7 s (bands at 30 k-points) to 34 s (bands at 320 k-points) on 16 vCPUs (AMD EPYC), summing to 1.9 min.", "r²SCAN+rVV10 single point with band energies (20 atoms, 24 k-points, bands at 2 k-points): 10 s on 4 vCPUs (AMD EPYC).", "BoltzTraP2, band interpolation and Boltzmann transport (20 atoms, 4 bands, 676 irreducible k-points): 9 s on 4 vCPUs (Intel Xeon).", "Together these used 32 vCPU-minutes."]}}